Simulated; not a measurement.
{"formula": "MgFe2O4", "space_group": "Imma", "property": "relaxed structure and ground state", "method": {"name": "B3LYP", "program": "dft", "in_general": "The crystal is relaxed with density functional theory in a plane-wave PAW code, using B3LYP, a hybrid functional that was fitted to molecules, with a fifth of exact exchange, with spin. DFT starts from a learned potential's guess (PET-MAD or PET-OMat) where that lies near the starting structure, and from the starting structure too where the guess goes far. A few collinear magnetic orders are tried wherever a moment survives, and the relaxation keeps the starting symmetry unless such an order lowers it. All this is at 0 K, for perfectly ordered crystals, without zero-point energy, spin–orbit coupling, a Hubbard U or long-range dispersion forces. Here r²SCAN relaxes each crystal first and searches its magnetic orders. B3LYP then relaxes it again on a coarser k-mesh, and its energy is corrected to the usual mesh by the change that r²SCAN shows between the two. In HSE06, where we tested it, that leaves an error of about 2 meV per atom in an insulator, and up to 20 in a metal. Where both functionals give a crystal no moments and a gap of over 0.15 eV, and r²SCAN shows that the coarser mesh displaces its structure, that is corrected in the same way.", "caveats": ["The real crystal is a cubic spinel that is mostly inverse, with Mg and Fe mixed on the octahedral sites. This is an ordered model of the wholly inverse one, in Imma, whose a and b axes lie at 45° to the cube's."]}, "values": {"volume_Å3_per_atom": 10.65, "density_g_per_cm3": 4.46, "formation_energy_eV_per_atom": -2.185, "band_gap_eV": 2.63, "least_direct_gap_eV": 3.04, "magnetic_order": "ferrimagnetic", "net_spin_moment_μB_per_formula_unit": 0.0, "largest_atomic_spin_moment_μB": 3.92}, "structure": {"cell": {"a": 5.953, "b": 5.962, "c": 8.401}, "sites": [["Mg", "4a", 0, 0, 0], ["Fe", "4c", 0.25, 0.25, 0.25], ["Fe", "4e", 0, 0.25, 0.6194], ["O", "8h", 0, 0.0128, 0.2489], ["O", "8i", 0.2414, 0.25, 0.0121]], "relaxed_in": "B3LYP", "starting_structure": "a guess, made by putting its elements into the structure of NiFe2O4 from the Materials Project", "before_relaxation": {"space_group": "Imma", "cell": {"a": 5.936, "b": 5.939, "c": 8.341}, "sites": [["Mg", "4a", 0, 0, 0], ["Fe", "4c", 0.25, 0.25, 0.25], ["Fe", "4e", 0, 0.25, 0.6225], ["O", "8h", 0, 0.0135, 0.2477], ["O", "8i", 0.2404, 0.25, 0.0084]]}}, "notes_on_the_results": {"notes": ["Relaxed MgFe₂O₄: space group Imma, 14 atoms in the primitive cell, 10.65 Å³ per atom, 4.46 g/cm³", "Neighbours: Mg has 6 O (4 at 2.07 and 2 at 2.09 Å) [MgO₆ octahedron, angles 86 to 94°]. Fe1 has 6 O (2 at 2.00 and 4 at 2.05 Å) [FeO₆ octahedron]. Fe2 has 4 O (2 at 1.89 and 2 at 1.92 Å) [FeO₄ tetrahedron]. O1 has 3 Fe (1 at 1.92 and 2 at 2.05 Å) and 1 Mg at 2.09 Å. O2 has 2 Fe at 1.89 and 2.00 Å and 2 Mg at 2.07 Å. The shortest Mg–Fe distance is 2.97 Å, Fe–Fe 2.98 Å and Mg–Mg 2.98 Å.", "Formation energy: −2.185 eV per atom, from hcp Mg (space group P6_3/mmc), ferromagnetic bcc Fe (space group Im-3m) and O₂ molecules.", "Magnetism: ferrimagnetic, with no net moment. Spins are parallel out to 2.98 Å, and opposed in all of the Fe1–Fe2 pairs at 3.44 Å and in all at 3.51 Å. The moments within atomic spheres, whose radii are about 0.4 of each atom's shortest bond and so grow with it, are Fe1 3.92, Fe2 −3.75, O1 0.05, O2 −0.06 μB. r²SCAN searched the magnetic orders from 13 collinear starts, and its best with opposed spins was then relaxed in B3LYP, as were parallel spins. In B3LYP it lies 231 meV per Fe below them. In r²SCAN itself, the best order with opposed spins lies 316 meV per Fe below parallel spins.", "r²SCAN had relaxed the crystal to 10.38 Å³ per atom.", "Band gap (B3LYP): 2.63 eV, from the top of the valence bands at Γ in the spin of the positive moments to the bottom of the conduction bands at Γ in the other. The least direct gap within one spin is 3.04 eV, at Γ. On this structure r²SCAN's gap is 0.83 eV, and its least direct gap within one spin is 1.31 eV."]}, "run_times": {"this_calculation": ["The learned potential PET-OMat, first guess at the structure, which DFT may not use (14 atoms): 10 s on 4 vCPUs (AMD EPYC).", "r²SCAN single point, 14 runs: from 5 s (14 atoms, 72 k-points, light settings) to 19 s (28 atoms, 36 k-points, spin-polarised, light settings) on 4 vCPUs, summing to 2.5 min.", "r²SCAN single point, 9 runs (spin-polarised): from 6 s (28 atoms, 64 k-points, light settings) to 16 s (14 atoms, 384 k-points) on 16 vCPUs, summing to 1.7 min.", "r²SCAN relaxation, 2 runs (14 atoms, 5×5×5 k-mesh, spin-polarised): 11 s (7 steps) and 19 s (5 steps) on 16 vCPUs (Intel Xeon).", "B3LYP single point, 3 runs (14 atoms, spin-polarised): from 34 s (4×4×4 k-mesh) to 92 s (48 k-points) on 16 vCPUs (Intel Xeon), summing to 2.9 min.", "PBEsol+U single point, 2 runs (14 atoms, 16 k-points, spin-polarised): 4 s each on 4 vCPUs (AMD EPYC).", "B3LYP single point, 2 runs (14 atoms, 4×4×4 k-mesh, spin-polarised): 80 s to 1.8 min each on 16 vCPUs.", "B3LYP relaxation, 2 runs (14 atoms, 4×4×4 k-mesh, spin-polarised, 5 steps): 4.1 to 4.6 min each on 16 vCPUs (Intel Xeon).", "r²SCAN single point with band energies, 2 runs (14 atoms, 300 k-points, spin-polarised): 25 s (bands at 4 k-points) and 28 s (bands at 154 k-points) on 16 vCPUs (Intel Xeon).", "Together these used 4.9 vCPU-hours."]}}